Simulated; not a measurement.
{"step": "Si(CH3)3(N(C(CH3)(NCH3))(CH3))* → Me-amd* + Si(CH3)3*", "abbreviations": {"Me-amd": "N,N'-dimethylacetamidinate, C4H9N2"}, "face": "Ru(0001)", "about": "Part of a network of reactions for the thermal atomic layer deposition of Ru on itself. The slab was cut from the crystal at rev-vdW-DF2's lattice (a = 2.711, c = 4.276 Å), and is 6.4 Å thick, with its lowest 50% of atoms held. In rev-vdW-DF2's tests of this slab with Cl, CO and an adatom, a finer k-mesh than the energies' moved an energy of adsorption by up to 0.01 eV (0.5%), a wider cell (where the site was the same) by 0.01 eV (0.6%), and more held layers by 0.07 eV (3.3%), where the percentages are of those energies' mean size.", "method": "Plane-wave PAW DFT in our DFT code. rev-vdW-DF2 made the structures and vibrations, from starts that learned potentials proposed, and r²SCAN+rVV10, optB88-vdW and RPBE are single points on those structures. optB88-vdW is close kin to rev-vdW-DF2, so their agreement shows little, and RPBE has no dispersion, so it binds large fragments too weakly. A star marks what is adsorbed. Each fragment is alone in its cell on a clean face, where a film that grows is crowded and rough. Energies are electronic, with no zero-point energy unless they say so. The slab is Ru100, with its lowest 50 atoms held, in a cell of 1.59 nm² by 25 Å, with a dipole correction. Its k-mesh is 2×2 shifted for structures and 3×3 shifted for energies, which are extrapolated from a Gaussian smearing of 0.2 eV. Each energy had a search for lower electronic states. rev-vdW-DF2's also tested for a magnet, and the other methods have spin only where it found one. Wavenumbers are with the slab held still, so by the reduced mass the stretch of a bond to one of its atoms is too low, by up to about half where that atom is much the lighter. Reactants and products are each at their lowest found, and apart, from runs that aren't among those timed here. For a metal complex that any cycle doses, a whole silane, H2, O2, O3 and N2O, that is only among the forms in which it lands from the gas. Free molecules and solids were relaxed in rev-vdW-DF2 too, in cells and meshes of their own, and each method has one cutoff for them and the slab. Atoms count as bonded within 1.22 times the sum of their covalent radii plus 0.1 Å, and hollows of different stacking aren't told apart.", "search": "The learned potential PET-MAD began 18 scans and 40 guesses with the bonds half made, and refined the lowest, which it also tried at 24 other places. Another learned potential climbed from 32 copies of the lowest tops. DFT tried 2 of the lowest paths, and a lower one may exist. Moves between sites and conformers are taken to be faster than the step. One calculator jumped between all these structures, which is the likely cause of any warning on its trajectory's energy.", "known_errors": ["Against 15 barriers of small molecules on Ru, Rh, Ir and NiAl, derived from measurements (three are those of functionals that match molecular beams, one of them RPBE), the mean absolute error was 0.41 eV (46% of the mean size) in rev-vdW-DF2, 0.50 (55%) in r²SCAN+rVV10, 0.35 (39%) in optB88-vdW and 0.16 (18%) in RPBE. On average rev-vdW-DF2 put the 7 from the gas 0.56 eV (77%) too low, the 5 splittings on the surface 0.29 eV (31%) too low and the 3 recombinations 0.28 eV (22%) too high. In rev-vdW-DF2, 29 differences between them of over 0.2 eV (0.87 on average) were 58% off, and 86% had the right sign. So rev-vdW-DF2 missed our pass mark (0.2 eV and 25%, with differences under 50% off and 85% right in sign). RPBE met it. Trends between faces are barely tested. No measured case had a halogen, a precursor or a large ligand, or was on Mo or a silicide.", "A random 162 steps were searched again on PET-MAD alone, about three times as hard and from another seed. In rev-vdW-DF2 its top was over 0.1 eV lower (about 14% of a typical barrier) in 24, and that much higher in 11. Only 10 of the lower ones were converged saddles that lead to the products, and those were at most 0.5 eV lower.", "As a test of the program alone, VASP made r²SCAN+rVV10 single points on the same structures for 1099 steps of smaller fragments without spin. Its barriers differed from our DFT code's by a mean 0.004 eV (0.6% of their mean size), and by at most 0.03."], "outcome": "The top is a saddle that was converged on DFT's forces, with a negative curvature along its mode. DFT relaxations from its two sides gave the structures before and after it. Those could stop at 0.05 eV/Å, so either may be a shelf and no true minimum.", "top_above_the_reactants_eV": {"rev-vdW-DF2": 0.74, "r²SCAN+rVV10": 0.71, "optB88-vdW": 0.88, "RPBE": 1.03, "range": "0.32 eV, 38% of their mean size (0.17 eV without RPBE)"}, "top_above_the_free_molecule_eV": {"rev-vdW-DF2": -1.32, "r²SCAN+rVV10": -1.74, "optB88-vdW": -1.17, "RPBE": 1.64, "range": "3.38 eV, 230% of their mean size (0.57 eV without RPBE)", "signs": "differ, but only by RPBE's"}, "reaction_energy_eV": {"rev-vdW-DF2": -0.87, "r²SCAN+rVV10": -1.03, "optB88-vdW": -0.72, "RPBE": -1.1, "range": "0.38 eV, 41% of their mean size (0.31 eV without RPBE)", "signs": "agree"}, "rates": {"about": "By transition-state theory, at kT/h over the highest in free energy of the top and the two sides, with no tunnelling, diffusion or count of equivalent paths. Where two fragments meet, a constant is per site, and is to be multiplied by both coverages. The adsorbate's atoms vibrate harmonically on a rigid slab, with imaginary modes and those under 50 cm⁻¹ raised to that, which understates the entropy of what is loosely bound.", "°C": [200, 300, 400], "forward": {"rev-vdW-DF2_zero_point_change_to_the_top_eV": -0.05, "rev-vdW-DF2_prefactor_over_the_top_at_300_°C_per_s": "2.0e+12", "log10_rate_constant_per_s": {"rev-vdW-DF2": [4.9, 6.2, 7.2], "r²SCAN+rVV10": [5.2, 6.5, 7.4], "optB88-vdW": [3.4, 5.0, 6.1], "RPBE": [1.9, 3.7, 5.0], "range": [3.3, 2.8, 2.4], "range_without_RPBE": [1.8, 1.5, 1.3]}}, "backward": {"rev-vdW-DF2_zero_point_change_to_the_top_eV": 0.0, "rev-vdW-DF2_prefactor_over_the_top_at_300_°C_per_s": "6.9e+10", "log10_rate_constant_per_s": {"rev-vdW-DF2": [-6.3, -3.4, -1.3], "r²SCAN+rVV10": [-7.7, -4.5, -2.2], "optB88-vdW": [-6.2, -3.2, -1.2], "RPBE": [-11.8, -7.9, -5.1], "range": [5.6, 4.7, 3.9], "range_without_RPBE": [1.5, 1.3, 1.0]}}, "from_the_gas": {"about": "Of an ideal gas that is trapped at every collision, and then either leaves or takes this step, on 15 sites a nm².", "collisions_per_site_and_s_at_10_Pa": [6400.0, 5800.0, 5400.0], "log10_chance_per_collision": {"rev-vdW-DF2": [0.0, 0.0, 0.0], "r²SCAN+rVV10": [0.0, 0.0, 0.0], "optB88-vdW": [0.0, 0.0, -0.5], "RPBE": [-26.4, -23.5, -21.3], "range": [26.4, 23.5, 21.3], "range_without_RPBE": [0.0, 0.0, 0.5]}}}, "in_rev-vdW-DF2": {"apart": {"Si(CH3)3(N(C(CH3)(NCH3))(CH3))*": "N to 2 Ru; C to 1 Ru; N to 1 Ru", "Me-amd*": "N to 2 Ru; N to 1 Ru", "Si(CH3)3*": "C to 1 Ru (×2); Si to 3 Ru"}, "along_the_path": {"before": {"eV_against_the_top_on_the_structures_mesh": -0.75, "parting_N11–Si16_Å": 1.86, "bonded": "N to 2 Ru; C to 1 Ru; N to 1 Ru"}, "top": {"eV_against_the_top_on_the_structures_mesh": 0.0, "parting_N11–Si16_Å": 2.02, "bonded": "N to 2 Ru; C to 1 Ru; N to 1 Ru; Si to 2 Ru; H to 1 Ru (×2)"}, "after": {"eV_against_the_top_on_the_structures_mesh": -1.09, "parting_N11–Si16_Å": 3.52, "bonded": "N to 2 Ru; N to 1 Ru; Si to 3 Ru; C to 1 Ru (×2)"}}, "at_the_top": {"bonds_to_the_slab_Å": {"N5–Ru(s)": [2.11, 2.23], "C6–Ru(s)": [2.22], "N11–Ru(s)": [2.14], "Si16–Ru(s)": [2.82, 2.94], "H18–Ru(s)": [2.0], "H23–Ru(s)": [1.99]}, "own_bonds_Å": {"C1–N5": 1.47, "N5–C6": 1.41, "C6–C7": 1.51, "C6–N11": 1.45, "N11–C12": 1.48, "N11–Si16": 2.02, "Si16–C17": 1.89, "C17–H18": 1.14, "Si16–C21": 1.95, "Si16–C25": 1.93}, "bader_charge_e": -0.37, "bader_charges_e": {"C1": 0.3, "N5": -1.05, "C6": 0.56, "C7": 0.03, "N11": -1.18, "C12": 0.29, "Si16": 2.48, "C17": -0.74, "C21": -0.63, "C25": -0.64}, "work_function_eV": {"clean": 5.29, "with_it": 4.15}, "d_band_centre_of_the_bonded_atoms_when_clean_eV": -1.46, "largest_move_of_a_slab_atom_Å": 0.14, "wavenumbers_cm-1": "72i 78 82 90 113 128 151 165 175 195 209 216 227 234 245 260 267 289 295 304 333 348 381 392 453 488 540 566 587 597 641 662 695 718 733 766 788 804 869 997 1001 1063 1072 1081 1084 1112 1184 1193 1238 1252 1263 1297 1321 1348 1361 1381 1390 1394 1407 1413 1418 1426 1429 1440 1445 1449 2390 2565 2762 2884 2886 2918 2939 2945 2945 2958 2991 3001 3005 3009 3015 3034 3036 3045", "structure_Å": "C1 0.00 0.00 2.64; H2 -0.51 -0.86 2.16; H3 1.05 -0.27 2.80; H4 -0.50 0.14 3.62; N5 -0.16 1.20 1.81; C6 0.56 2.37 2.14; C7 1.68 2.32 3.15; H8 2.31 3.21 3.08; H9 2.33 1.46 2.96; H10 1.29 2.25 4.18; N11 -0.33 3.51 2.13; C12 0.12 4.69 2.90; H13 1.12 5.02 2.55; H14 0.17 4.48 3.98; H15 -0.57 5.52 2.72; Si16 -2.14 2.76 2.60; C17 -3.16 4.35 2.64; H18 -3.69 4.79 1.72; H19 -4.04 4.12 3.27; H20 -2.62 5.20 3.06; C21 -3.55 1.42 2.68; H22 -4.03 1.53 3.67; H23 -4.45 1.58 2.00; H24 -3.22 0.37 2.59; C25 -1.65 2.45 4.44; H26 -1.68 1.38 4.70; H27 -0.69 2.86 4.79; H28 -2.44 2.93 5.04; Ru(s) -1.59 1.51 0.14; Ru(s) 1.07 1.56 0.13; Ru(s) -0.29 3.90 0.02; Ru(s) -3.01 3.91 0.05; Ru(s) -4.35 1.51 0.02"}}, "notes": ["Si(CH3)3(N(C(CH3)(NCH3))(CH3))* is taken as it lands from the gas, with no full bond from its Si to the slab. A form with one may be much lower, and may be the one in which it lands on another face.", "Whatever has over nine atoms other than H is in a wider cell than the rest. Each energy is taken against its own cell's clean slab.", "In RPBE the reactant lies above the free molecule at this structure, so that method's rates here mean little."], "run_times": ["a search for a fragment's poses with the learned potential PET-MAD (128 atoms): 1,785 s on 16 vCPUs (AMD EPYC).", "a search for a step's saddles with the learned potential PET-MAD (128 atoms): 2,565 s on 16 vCPUs (AMD EPYC).", "rev-vdW-DF2 search for a saddle and its ends in our DFT code, with the learned potential PET-MAD choosing the steps (128 atoms): 1,907 s on 16 vCPUs (AMD EPYC).", "rev-vdW-DF2 relaxation of a slab in our DFT code (100 atoms): 82 s on 16 vCPUs (AMD EPYC).", "rev-vdW-DF2 single point on a slab in our DFT code, with a search for lower electronic states, 3 runs (100 to 128 atoms): 47 to 982 s each on 16 vCPUs (AMD EPYC).", "r²SCAN+rVV10 single point on a slab in our DFT code, with a search for lower electronic states, 2 runs (100 to 128 atoms): 266 to 699 s each on 16 vCPUs (AMD EPYC, Intel Xeon).", "optB88-vdW single point on a slab in our DFT code, with a search for lower electronic states, 2 runs (100 to 128 atoms): 78 to 252 s each on 16 vCPUs (AMD EPYC, Intel Xeon).", "RPBE single point on a slab in our DFT code, with a search for lower electronic states, 2 runs (100 to 128 atoms): 54 to 102 s each on 16 vCPUs (AMD EPYC).", "searches for saddles and their ends with a learned potential, and not DFT (128 atoms): 31 s on one shared H100.", "rev-vdW-DF2 force constants of an adsorbate by finite differences in our DFT code, 5 runs (128 atoms): 1,395 to 4,128 s each on 16 vCPUs (AMD EPYC, Intel Xeon)."]}